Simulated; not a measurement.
{"formula": "Co2FeS4", "space_group": "Fd-3m", "property": "lattice thermal conductivity", "of": {"temperature_K": 600}, "method": {"name": "the phonons' Boltzmann equation with three-phonon, four-phonon and isotope scattering but none by spins, and wave-like tunnelling between branches, on forces from r²SCAN", "program": "The DFT code, phono3py 4.13 and FourPhonon 1.3, with our own scripts for the force constants", "known_error": "In our test of r²SCAN near 300 K on 44 crystals that are bonded in three dimensions, it lay typically 13% above single crystals' measured values and 50% above polycrystals', and one in ten was off by a factor of 2. None of those was a metal or a magnet, or held hydrogen."}, "notes": ["The crystal is taken as perfectly ordered, and any mixing of its elements on one kind of site, as in a solid solution, would usually lower the conductivity, and greatly if their masses differ widely.", "The conductivity is a mean over directions, for the perfect lattice as it is at 0 K, whether or not that survives to this temperature.", "The force constants were fitted to the forces in 44 randomly displaced supercells, without the long-range forces of Born charges, for which the crystal's gap in r²SCAN is too narrow.", "The forces are those of the antiferromagnetic state that was calculated, at 0 K. Heat that the spins carry is left out, and so is their scattering of phonons. That scattering would lower the lattice's part, above all where the spins are disordered. In our test at 300 K, MnF₂, MnO and MnTe, and NiO and Fe₂O₃ with a U, came out at 0.7 to 1.4 times their measured conductivities, but Cr₂O₃ at 3.4 times.", "The strongest bonds set the cubic forces' share, which says little of a loosely held atom.", "The carriers' medians are weighted by the heat that each mode carries, and that of the free path needn't be the product of the other two. These medians follow whichever modes still carry the heat, so more scattering can raise them.", "Branches are counted from the lowest at each wavevector.", "The phonons' mesh has 729 wavevectors, and a listed mode's share of the heat is that of all its equivalent wavevectors together. The modes nearest Γ also stand for the longer waves that the mesh misses, so their shares, and those of the lowest frequencies, depend on the mesh.", "Tunnelling between branches is in the conductivity, and is left out of the shares of the heat and of the medians.", "The heat capacity and the diffusivity too are the vibrations' alone.", "Wavevectors q are in the reciprocal axes of the conventional cell.", "The remaining notes are on the crystal's structure and ground state.", "r²SCAN's large moments can open a gap in a chalcogenide or pnictide of Fe, Co or Ni that is really a metal, as FeSe is, though a real gap may also be over twice as wide.", "r²SCAN can choose the wrong magnetic order, or give one to a crystal that really has none."], "caution": "The crystal's structure or ground state is in some doubt; see the notes after the results.", "values": {"conductivity_W_per_m_K": 7.0, "isotopically_pure_conductivity_W_per_m_K": 7.1, "conductivity_in_100_nm_grains_W_per_m_K": 4.8, "frequency_below_which_heat_is_carried_in_100_nm_grains_cm-1": {"50%": 91, "90%": 225}, "percent_of_heat_by_the_lowest_three_branches_in_100_nm_grains": 70, "lattice_thermal_diffusivity_mm2_per_s": 2.7, "isochoric_heat_capacity_MJ_per_m3_K": 2.59, "heat_carriers": {"median_free_path_nm": 33, "median_speed_km_per_s": 3.1, "median_lifetime_ps": 9.3, "percent_of_heat_capacity_that_carries_half_the_heat": 1.1}, "frequency_below_which_heat_is_carried_cm-1": {"50%": 76, "90%": 200}, "percent_of_heat_by_frequency_cm-1": {"0 to 25": 7, "25 to 50": 25, "50 to 75": 16, "75 to 100": 24, "100 to 125": 9, "125 to 150": 3, "150 to 175": 3, "175 to 200": 4, "200 to 225": 3, "225 to 250": 2, "over 250": 5}, "percent_of_heat_by_branch": {"1": 21, "2": 29, "3": 28, "4": 2, "5": 3, "6": 0, "7 to 42": 16}, "modes_that_carry_the_most_heat": [{"branch": 3, "at": "q = (1/9, 1/9, 1/9)", "equivalent_wavevectors": 8, "frequency_cm-1": 42, "speed_km_per_s": 6.2, "lifetime_ps": 36, "percent_of_heat": 7.8}, {"branch": 3, "at": "q = (1/3, 1/9, 1/9)", "equivalent_wavevectors": 24, "frequency_cm-1": 77, "speed_km_per_s": 5.7, "lifetime_ps": 11, "percent_of_heat": 4.2}, {"branch": 3, "at": "q = (2/9, 0, 0)", "equivalent_wavevectors": 6, "frequency_cm-1": 46, "speed_km_per_s": 5.9, "lifetime_ps": 25, "percent_of_heat": 3.4}, {"branch": 3, "at": "q = (2/9, 2/9, 0)", "equivalent_wavevectors": 12, "frequency_cm-1": 66, "speed_km_per_s": 5.7, "lifetime_ps": 15, "percent_of_heat": 3.3}, {"branch": 1, "at": "q = (1/9, 1/9, 1/9)", "equivalent_wavevectors": 8, "frequency_cm-1": 21, "speed_km_per_s": 3.1, "lifetime_ps": 60, "percent_of_heat": 3.3}, {"branch": 2, "at": "q = (1/9, 1/9, 1/9)", "equivalent_wavevectors": 8, "frequency_cm-1": 21, "speed_km_per_s": 3.1, "lifetime_ps": 60, "percent_of_heat": 3.3}, {"branch": 2, "at": "q = (2/9, 0, 0)", "equivalent_wavevectors": 6, "frequency_cm-1": 27, "speed_km_per_s": 3.4, "lifetime_ps": 52, "percent_of_heat": 2.4}, {"branch": 1, "at": "q = (2/9, 0, 0)", "equivalent_wavevectors": 6, "frequency_cm-1": 27, "speed_km_per_s": 3.4, "lifetime_ps": 52, "percent_of_heat": 2.4}], "heat_capacity_weighted_anharmonic_linewidth_percent_of_frequency": 1.5, "cubic_forces_at_classical_thermal_displacements_percent_of_harmonic": 26, "four_phonon_percent_of_heat_carrying_phonons_scattering": 9, "tunnelling_percent_of_conductivity": 5}, "structure": {"origin_choice": 2, "cell": {"a": 9.522}, "sites": [["Co", "16c", 0, 0, 0], ["Fe", "8b", 0.375, 0.375, 0.375], ["S", "32e", 0.2371, 0.2371, 0.2371]], "relaxed_in": "r²SCAN", "starting_structure": "a calculated one from the Open Quantum Materials Database"}, "ground_state": {"method": "r²SCAN", "program": "dft", "energy_above_hull_meV_per_atom": 21, "magnetic_order": "antiferromagnetic", "kind_of_order_is_decided_in_this_method": false}, "notes_on_the_results": {"notes": ["The conductivity would be 11% higher without four-phonon scattering, and 1% lower in the relaxation-time approximation.", "Our own correction for the longest sound waves, which phono3py's mesh samples poorly, gives 11% of the conductivity.", "The grains' walls are taken to scatter every phonon. The conductivity in grains includes 0.37 W/(m K) of tunnelling, which was calculated again with the walls' scattering added to the modes' widths.", "Tunnelling isn't calculated again for the mean values without four-phonon scattering and with one isotope of each element, but is held at 0.37 W/(m K).", "By the fitted force constants, the lowest optical mode at Γ is 148 cm⁻¹, with 79% of its kinetic energy on Fe and 21% on S; and the lowest mode of the waves that double the cell, at L, is 78 cm⁻¹, moving the atoms mostly across the wavevector, with 45% of its kinetic energy on S, 38% on Co and 17% on Fe. A mode can be low because its atoms are heavy, so these shares needn't show which atom is held most loosely.", "A separate calculation of its harmonic spectrum, by frozen waves, found no imaginary mode at its own wavevectors.", "The remaining notes are on the crystal's structure and ground state.", "The magnetic order is undecided, since the states that were compared may fill their orbitals differently.", "A distortion to a lower symmetry strains the crystal by up to 0.5% and shifts atoms by up to 0.01 Å, which is averaged out in the structure that is given."]}, "run_times": {"this_property": ["Drawing of randomly displaced supercells: 1 s on 4 vCPUs (AMD EPYC).", "r²SCAN single point, 48 runs (spin-polarised): from 75 s (42 atoms, 36 k-points) to 9.5 min (70 atoms, 50 k-points) on 16 vCPUs (AMD EPYC), summing to 2.6 h.", "phono3py and FourPhonon, phonon Boltzmann transport with three-phonon scattering and randomly sampled four-phonon processes, after a fit of force constants to given forces (14 atoms, 729 three-phonon q-points): 86 s on 16 vCPUs (AMD EPYC).", "Together these used 42 vCPU-hours."]}}